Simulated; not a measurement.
{"formula": "LaPt6Ge3Si", "space_group": "P-6m2", "property": "Bader charges", "method": {"name": "r²SCAN, with Bader's analysis of the density", "program": "our DFT code", "known_error": "In our tests on over 100 crystals, our DFT code's and VASP's mean charges of an element differed by 0.01 e in the median, and by about 0.3 e at most, in perchlorates, where our DFT code's match a calculation with all the electrons."}, "notes": ["Sites are numbered by element in the order of the structure's list, and are given only where an element's atoms differ by 0.05 e or more.", "A Bader charge is not an oxidation state: in a salt it's usually smaller, and in an alloy it also counts how the atoms share the space.", "Our own script averages the atoms' charges, and gives any maximum of the density on a bond between two like atoms of a non-metal or metalloid to those atoms.", "Electrons between the atoms, as in an electride, count as an atom's unless the density has a maximum there.", "The values leave out spin–orbit coupling."], "values": {"mean_charges_e": {"La": 1.64, "Pt": -0.69, "Ge": 0.46, "Si": 1.14}, "charges_of_unlike_sites_e": {"Pt1": -0.64, "Pt2": -0.75}, "mean_basin_volumes_Å3": {"La": 19.6, "Pt": 19.0, "Ge": 13.5, "Si": 9.3}}, "structure": {"cell": {"a": 7.239, "c": 4.036}, "sites": [["La", "1a", 0, 0, 0], ["Pt", "3j", 0.5308, 0.4692, 0], ["Pt", "3k", 0.1999, 0.8001, 0.5], ["Ge", "3k", 0.8066, 0.1934, 0.5], ["Si", "1c", "1/3", "2/3", 0]], "relaxed_in": "r²SCAN", "starting_structure": "a calculated one from the Open Quantum Materials Database"}, "ground_state": {"method": "r²SCAN", "program": "our DFT code", "energy_above_hull_meV_per_atom": 67, "magnetic_order": "none"}, "run_times": {"this_property": ["Our DFT code, r²SCAN single point with Bader charges (11 atoms, 588 k-points): 61 s on 4 vCPUs (Intel Xeon)."]}}